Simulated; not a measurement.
{"formula": "VW5Cr4", "space_group": "P4/mmm", "property": "optical response and colour of a metal", "method": {"name": "r²SCAN", "program": "dft", "known_error": "In our tests on 21 metals, its reflectance near 633 nm missed the measured one by 4 percentage points in the median, but by 19 to 28 in copper, TiN and AuAl₂, and in an earlier test by 38 in VN."}, "notes": ["The spectrum is that of independent particles, without local fields or spin–orbit coupling. The free electrons' damping isn't calculated, but taken as 0.1 eV. The transitions between bands are smeared by 0.1 eV, and their lifetimes, which would smooth peaks and dips, are left out.", "A reflectance is a flat surface's at normal incidence, and the colour is that of its mirror reflection in daylight. They and ε are means over polarisations. The film is free-standing and has that mean ε, and the sunlight is AM1.5G. The sphere is far smaller than the wavelength, and a value for a range is a mean over photon energy.", "The lowest plasmon is taken as the first energy at which ε₁ rises through zero with an ε₂ under 2, or under 5 if that zero is sharp. The strongest peak of energy loss can lie far higher. Over 8 eV ε₁ often grazes zero, so the plasmon can be many eV wide, and another zero could have counted. Its energy hasn't been tested against measurement.", "The remaining notes are on the crystal's structure and ground state.", "r²SCAN puts the magnetic metals Cr, Fe and Co too low in energy beside many of their compounds, so one that has been made can seem unstable, most of all where that element is among its competing phases."], "values": {"unscreened_plasma_energy_of_free_electrons_eV": 4.9, "least_unscreened_plasma_energy_over_polarisations_eV": 4.41, "polarisation_of_plasmon_and_onset": "across c", "lowest_plasmon_eV": 12.31, "interband_onset_eV": null, "reflectance_percent": {"450 nm": 57, "550 nm": 57, "633 nm": 57, "650 nm": 57}, "permittivity_at_633_nm": {"ε1": 5.5, "ε2": 29}, "interband_ε2": {"0.5 eV": 88, "0.75 eV": 40, "1 eV": 55, "1.25 eV": 43, "1.5 eV": 33, "2 eV": 29, "3 eV": 26, "5 eV": 24}, "colour_CIELAB": {"L*": 80, "a*": -1, "b*": 0, "C*": 1}, "sunlight_absorbed_by_an_opaque_piece_percent": 37, "daylight_through_a_10_nm_film_percent": 14, "width_of_hyperbolic_range_eV": 0.0, "absorption_of_a_small_sphere_in_water_um2_per_um3": {"400 to 700 nm": 8.8, "700 to 1350 nm": 3.8}, "mean_interband_ε2_from_800_to_2500_nm": 48}, "structure": {"cell": {"a": 3.019, "c": 15.146}, "sites": [["V", "1a", 0, 0, 0], ["W", "1d", 0.5, 0.5, 0.5], ["W", "2h", 0.5, 0.5, 0.1031], ["W", "2h", 0.5, 0.5, 0.3016], ["Cr", "2g", 0, 0, 0.2018], ["Cr", "2g", 0, 0, 0.4006]], "relaxed_in": "r²SCAN", "starting_structure": "a calculated one from the Alexandria database"}, "ground_state": {"method": "r²SCAN", "program": "dft", "energy_above_hull_meV_per_atom": 136, "magnetic_order": "none"}, "notes_on_the_results": {"notes": ["The free electrons' plasma energy is 4.90 eV (5.1 across c and 4.4 along c). The plasmon is given for light polarised across c, where the crystal conducts best. That polarisation's ε₁ first rises through zero at 0.91 eV, but with an ε₂ of 51 that is too damped to count as a plasmon. The lowest zero that is sharp, or has little loss, is the plasmon at 12.31 eV.", "Up to 8 eV, the mean ε₂ of the transitions between bands has a local peak of 24 at 5.0 eV. For light polarised across c, the ε₂ of the transitions between bands is already over 1 at 0.3 eV, the lowest energy that is looked at, so no onset is given. A clear window, in which it stays under 1 just above the plasmon, is looked for only where the plasmon lies under 5 eV.", "The absorption of a small sphere of it in water has no strong, clear peak between 0.5 and 5 eV, but rises to 22 μm² per μm³ by 5 eV. The sphere's plasmon needs ε₁ near −3.5 and a small ε₂.", "From 0.81 eV to 0.90 eV, ε₁ is negative for one polarisation and positive for another. But to count as hyperbolic it has to be larger in size than ε₂ in both, and no such range is 0.05 eV wide. Within that stretch it comes nearest at 0.84 eV, where ε is −4.6 + 46i across c and 5.1 + 53i along c."]}, "run_times": {"this_property": ["r²SCAN single point with independent-particle optics (10 atoms, 392 k-points, 166 bands, k·p interpolation between the k-points): 2.2 min on 4 vCPUs (AMD EPYC)."]}}